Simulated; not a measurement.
{"formula": "Na3NiSn3O8", "space_group": "R-3m", "property": "relaxed structure and formation energy", "method": {"name": "r²SCAN+U (U = 2.4 eV on Ni)", "program": "dft", "known_error": "On oxides and halides with a U in our tests, it missed measured formation enthalpies by 0.03 eV per atom and volumes by 1% on average. Its competing phases and elements may have used any of our builds. Put on one zero, their energies agreed within 0.13 meV per atom in nine of ten, but about one magnetic run in fifty ended in another state."}, "notes": ["A learned potential took the relaxation's first steps, and DFT finished it. No distortion of lower symmetry was looked for, except any that an order of spins or orbitals brings, so the crystal may be unstable against one.", "The values with spin–orbit coupling rest on a further run, with no atom moved and the spins started along c. All the others leave it out.", "The hull is built from a list of measured and predicted phases of these elements, in the same method. Most of those were relaxed by a learned potential and then loosely by DFT, which in a few left the potential's cell as it was.", "The energies of the metals with a U, and of O₂, F₂ and Cl₂, each have a shift that is fitted to measured formation enthalpies.", "The states at the Fermi level are averaged over about 0.1 eV.", "A label such as O1 counts that element's sites, in the structure's order.", "The formation energy is relative to bcc Na, Ni's fitted energy, grey Sn and O₂'s fitted energy.", "Our list of phases has no other structure of this formula, so none was compared.", "r²SCAN+U can choose the wrong magnetic order, or give one to a crystal that really has none."], "caution": "Some of these results are doubtful; see the notes after them.", "values": {"formation_energy_eV_per_atom": -1.733, "energy_above_hull_meV_per_atom": 139, "band_gap_eV": 0.0, "states_at_fermi_level_per_eV_per_atom": 0.08, "unenhanced_sommerfeld_coefficient_mJ_per_K2_per_mol_of_atoms": 0.18, "density_g_per_cm3": 5.27, "volume_Å3_per_atom": 12.85, "magnetic_order": "antiferromagnetic", "kind_of_order_is_decided_in_this_method": false, "net_moment_μB_per_formula_unit": 0.0, "formation_energy_with_spin_orbit_eV_per_atom": -1.728, "band_gap_with_spin_orbit_eV": 0.0, "states_at_fermi_level_with_spin_orbit_per_eV_per_atom": 0.08, "dimensions_of_bonding": 3, "is_polar": false, "nearest_neighbours_Å": {"Sn–O": 2.11, "Ni–O": 2.12, "Na–O": 2.42}, "neighbours": {"Na": "6 O (2 at 2.42 and 4 at 2.50 Å) [NaO₆ octahedron, angles 79 to 101°]", "Ni": "6 O at 2.12 Å [NiO₆ octahedron, angles 83 to 97°]", "Sn": "6 O (4 at 2.11 and 2 at 2.18 Å) [SnO₆ octahedron, angles 83 to 97°]", "O1": "3 Sn at 2.18 Å and 3 Na at 2.42 Å", "O2": "2 Sn at 2.11 Å, 1 Ni at 2.12 Å and 2 Na at 2.50 Å"}, "shortest_distances_of_other_pairs_Å": {"Na–Na": 3.18, "Ni–Sn": 3.18, "Sn–Sn": 3.18, "Na–Ni": 3.31, "Na–Sn": 3.31}, "lowest_mixture_of_other_formulas": [{"formula": "Na2SnO3", "space_group": "C2/m", "share_of_atoms": 0.6, "formation_energy_eV_per_atom": -1.999, "structure_is_from": "the Materials Project"}, {"formula": "SnO2", "space_group": "P4_2/mnm", "share_of_atoms": 0.3, "formation_energy_eV_per_atom": -1.968, "structure_is_from": "the Materials Project"}, {"formula": "NiO", "space_group": "Fm-3m", "share_of_atoms": 0.067, "formation_energy_eV_per_atom": -1.234, "structure_is_from": "the Materials Project"}, {"formula": "Ni", "share_of_atoms": 0.033}], "energy_above_that_mixture_meV_per_atom": 139}, "structure": {"cell": {"a": 6.354, "c": 16.535}, "sites": [["Na", "9d", 0.5, 0, 0.5], ["Ni", "3a", 0, 0, 0], ["Sn", "9e", 0.5, 0, 0], ["O", "6c", 0, 0, 0.2619], ["O", "18h", 0.1661, 0.8339, 0.6027]], "relaxed_in": "r²SCAN+U (U = 2.4 eV on Ni)", "before_relaxation": {"source": "a calculated one from the Alexandria database", "space_group": "R-3m", "cell": {"a": 6.43, "c": 16.84}, "sites": [["Na", "9d", 0.5, 0, 0.5], ["Ni", "3a", 0, 0, 0], ["Sn", "9e", 0.5, 0, 0], ["O", "6c", 0, 0, 0.2616], ["O", "18h", 0.1666, 0.8334, 0.6029]]}}, "notes_on_the_results": {"notes": ["Through its 6 O, Na shares edges with 4 Na, 2 Ni and 4 Sn, and corners with 6 Sn. Through its 6 O, Ni shares edges with 6 Na and 6 Sn. Through its 6 O, Sn shares edges with 4 Na, 2 Ni and 4 Sn, and corners with 6 Na.", "The lowest calculated mixture of competing phases rests on the fitted energy of Ni, with which that metal's compounds are usually off by 0.1 eV for each of its atoms, and seldom by over 0.3. Alloys and other metal-rich compounds of Ni are left out in r²SCAN+U, and one of them might lower the mixture.", "The magnetic order is undecided, since the lowest states are too close to rank with confidence.", "Occupations of the d shells' natural orbitals, out of 1 for each spin, with U = 2.4 eV on Ni: Ni, majority 1.00 × 5 and minority 1.00, 0.99 × 2, 0.15 × 2.", "The electrons with a U may settle in several states, and this is the lowest that a search found in this cell.", "Its Fermi level lies about 1.8 eV above a gap of about 1.5 eV, with 2 electrons between them for every 30 atoms.", "The crystal comes out as a metal with its U, which suits insulators: a U favours moments, and an order of charges or orbitals that would open a gap can be missed."]}, "run_times": {"relaxation_and_ground_state": ["The learned potential PET-OMat, first guess at the structure, which DFT may not use (15 atoms): 8 s on 4 vCPUs (AMD EPYC).", "r²SCAN+U single point, 7 runs: from 7 s (15 atoms, 4×4×4 k-mesh, spin-polarised) to 14 s (30 atoms, 18 k-points, spin-polarised, light settings) on 4 vCPUs, summing to 78 s.", "r²SCAN+U single point, 5 runs (spin-polarised): from 7 s (30 atoms, 64 k-points, light settings) to 50 s (30 atoms, 224 k-points) on 16 vCPUs, summing to 95 s.", "r²SCAN+U search for the lowest filling of the orbitals, 2 runs (spin-polarised, light settings): 14 s (15 atoms, 16 k-points) and 24 s (30 atoms, 8 k-points) on 4 vCPUs (Intel Xeon).", "r²SCAN+U relaxation (15 atoms, 6×6×6 k-mesh, spin-polarised, 6 steps): 22 s on 16 vCPUs (Intel Xeon).", "r²SCAN+U single point with band energies (30 atoms, 224 k-points, bands at 192 k-points, spin-polarised): 2.6 min on 16 vCPUs (Intel Xeon).", "r²SCAN+U single point with density of states (30 atoms, 75 k-points, 600-point k-mesh for the density of states, spin-polarised): 26 s on 16 vCPUs (AMD EPYC).", "r²SCAN+U+SOC single point with density of states (30 atoms, 75 k-points, 600-point k-mesh for the density of states): 5.4 min on 16 vCPUs (Intel Xeon).", "Together these used 2.9 vCPU-hours."]}}